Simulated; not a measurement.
{"formula": "BaCl2·H2O", "space_group": "Pnma", "property": "point defect", "of": {"defect": "K on Ba's site"}, "method": {"name": "HSE06 supercell at one k-point, with the atoms held where r²SCAN left them after a search in PBEsol, and corrected for its size", "program": "VASP 6.6.1, with our DFT code for the band gap and the permittivities, and pydefect 0.10.1 for the correction", "known_error": "Only two deep acceptors' levels were checked, which were 0.06 and 0.13 eV deeper than measured; it binds localised holes less deeply than our study in r²SCAN, by up to 2 eV in the widest gaps."}, "notes": ["Charges from +1 to −1 were calculated, in a supercell of 72 atoms whose images lie 10.2 Å apart. There, at one mean-value k-point, away from Γ, VASP relaxed ten defect structures with PBEsol, and then, with r²SCAN, the best at each charge that the defect held. A relaxation stops, often at its first step in the second functional, once it is predicted to gain under 4 meV more in the first or 8 meV in the second, and that gain is counted. One that runs out of steps may have up to 50 meV left. The size correction (after Kumagai and Oba) uses a static permittivity of 7.0 to 11.5 by axis.", "Only the nearest neighbours are listed, so longer bonds may be left out.", "The remaining notes are on the crystal's structure and ground state.", "The gap in r²SCAN is typically 20 to 30% too narrow, by our tests."], "caution": "Some of these results are doubtful; see the notes after them.", "values": {"host_band_gap_eV": 6.62, "stable_charges": [0, -1], "further_charges_may_be_stable": true, "transition_levels": [{"charges": "0/-1", "above_valence_band_eV": 0.76, "below_conduction_band_eV": 5.85}]}, "structure": {"cell": {"a": 11, "b": 4.515, "c": 9.124}, "sites": [["Ba", "4c", 0.1916, 0.25, 0.1013], ["O", "4c", 0.1535, 0.25, 0.5912], ["H", "4c", 0.0824, 0.25, 0.6551], ["H", "4c", 0.1185, 0.25, 0.494], ["Cl", "4c", 0.3783, 0.25, 0.8297], ["Cl", "4c", 0.3967, 0.25, 0.377]], "relaxed_in": "r²SCAN", "starting_structure": "a calculated one from the Materials Project"}, "ground_state": {"method": "r²SCAN", "program": "our DFT code", "energy_above_hull_meV_per_atom": 1, "magnetic_order": "none"}, "notes_on_the_results": {"notes": ["VASP then ran HSE06 on two of the defect's structures and on the perfect cell, with the atoms held. Those are the states that were stable in r²SCAN or might become so, and the hybrid hasn't tested any other charge. The valence-band top is the perfect cell's highest level, moved by r²SCAN's step from its k-point to the true top, and the gap of 6.6 eV is HSE06's by our DFT code.", "As the Fermi level rises through the gap, the defect's charge goes from 0 to −1. (0/−1) lies 0.76 eV above the valence-band top and 5.85 eV below the conduction-band bottom. No positive state was found to be stable in the gap (but no starting structure put a second hole into the first one's distortion).", "Counting from the valence-band top, the study from r²SCAN's energies, in the same gap, has (0/−1) at 1.59 eV. That study's energy at a charge of 0 isn't plain r²SCAN's, whose self-interaction tends to spread a carrier. The trapped hole's energy is taken from its orbital, as calculated in the same structure without that carrier.", "At a charge of −1, it has 2 O at 2.84 Å, 4 H at 2.91 to 3.45 Å and 7 Cl at 3.21 to 3.56 Å, where Ba had 2 O at 2.83 Å, 7 Cl at 3.17 to 3.38 Å and 4 H at 3.23 to 3.39 Å. At a charge of 0, with one unpaired electron and 98% of the atoms' spin on two Cl, it has 2 O at 2.85 to 2.91 Å, 3 H at 2.91 to 3.56 Å and 6 Cl at 3.09 to 3.30 Å, where Ba had 2 O at 2.83 Å, 7 Cl at 3.17 to 3.38 Å and 4 H at 3.23 to 3.39 Å (of which 1 H is now 3.60 Å away and 1 Cl is now 4.19 Å away), and one Cl atom has moved 0.7 Å away from the defect's site.", "With self-interaction taken out, the study in r²SCAN traps a hole 1.59 eV from the valence-band top, at a charge of 0. Methods can differ by half an eV or more on such a carrier, even on one structure.", "HSE06 often makes so wide a gap too narrow, by a few tenths of an eV or, in the widest, by over 2 eV, so levels may lie further from one edge or both than is given, and one just inside the true gap may be missed."]}, "run_times": {"this_property": ["Our DFT code, r²SCAN single point (24 atoms, 24 k-points): 13 s on 4 vCPUs (AMD EPYC).", "Our DFT code, HSE06 single point with band energies (24 atoms, 12 k-points, bands at 2 k-points): 88 s on 16 vCPUs (AMD EPYC).", "Our DFT code, r²SCAN single point with band energies (24 atoms, 48 k-points, bands at 4 k-points): 22 s on 4 vCPUs (AMD EPYC).", "Our DFT code, r²SCAN DFPT Γ-point phonons, permittivity and Born charges with their ground state (24 atoms, 24 k-points, further k-points of its own for the field's response): 49 s on 16 vCPUs (AMD EPYC).", "pydefect, finite-size charge corrections, 23 runs: 2 to 3 s each on 4 vCPUs, summing to 49 s.", "Its runs, timed or not, include those on the perfect crystal, and the semilocal search for the defect's structures."]}}